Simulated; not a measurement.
{"formula": "Ta2Co2AlSb", "space_group": "I-42d", "property": "phonon spectrum", "method": {"name": "harmonic phonons by finite displacements in r²SCAN", "program": "The DFT code for the forces and phonopy 4.13 for the interpolation, with our own scripts for the force constants and sums", "known_error": "In our tests of r²SCAN on insulators without moments, the highest optical frequency at Γ, without any longitudinal shift, was typically 1.3% from the measured one (91 crystals) and the entropy at 298 K 1.2% (62), with nine in ten within about 6 and 4%, but one soft polar mode was 30% too low."}, "notes": ["The force constants are from frozen waves at 4 distinct wavevectors, on a superlattice that is at least 11 Å across.", "The LO–TO splitting is from Born charges and ε∞ found by perturbation theory with r²SCAN.", "The optical frequencies at Γ are without the shift of the longitudinal modes.", "The sums over the modes are given whether or not the crystal survives to each temperature, and leave out anharmonicity and thermal expansion.", "An instability between the calculated wavevectors could be missed, as could a weak one to a uniform strain.", "The Debye temperature is that of a Debye spectrum with the same mean frequency, and can lie far from the usual one, which rests on the sound waves.", "The dispersion's lines are in the reciprocal axes of the conventional cell, and run from Γ up to the wave that doubles the primitive cell. A point with * is interpolated, which is least sure for the lowest branches, and can make a real mode imaginary. At ζ = 0 the longitudinal modes have their shift for that direction.", "Wavevectors q are in the reciprocal axes of the conventional cell.", "The values leave out spin–orbit coupling.", "The remaining notes are on the crystal's structure and ground state.", "r²SCAN puts the magnetic metals Cr, Fe and Co too low in energy beside many of their compounds, so one that has been made can seem unstable, most of all where that element is among its competing phases.", "In an intermetallic compound, boride, carbide or silicide of a transition metal, the gap in r²SCAN can be too wide as well as too narrow."], "structure": {"cell": {"a": 5.818, "c": 11.63}, "sites": [["Ta", "8c", 0, 0, 0.2434], ["Co", "8d", 0.2466, 0.25, 0.125], ["Al", "4a", 0, 0, 0], ["Sb", "4b", 0, 0, 0.5]], "relaxed_in": "r²SCAN", "starting_structure": "a calculated one from the Open Quantum Materials Database"}, "values": {"has_imaginary_modes": false, "highest_frequency_cm-1": 361, "optical_frequencies_at_gamma_cm-1": [100, 102, 102, 109, 109, 122, 122, 150, 152, 171, 193, 193, 193, 210, 210, 221, 221, 243, 250, 253, 253, 253, 273, 273, 282, 293, 306, 322, 322, 328, 328, 344, 356], "highest_longitudinal_frequency_at_gamma_cm-1": 359, "frequencies_at_zone_boundary_cm-1": {"q = (0, 0, 1)": [77, 77, 78, 78, 102, 102, 116, 116, 118, 118, 131, 131, 170, 170, 195, 195, 216, 216, 221, 221, 232, 232, 254, 254, 270, 270, 300, 300, 309, 309, 318, 318, 329, 329, 361, 361], "q = (1/2, 0, 1/2)": [85, 86, 95, 99, 106, 109, 122, 128, 132, 134, 146, 157, 166, 172, 176, 190, 208, 210, 228, 228, 236, 242, 248, 253, 259, 269, 287, 293, 294, 299, 319, 328, 330, 344, 348, 354], "q = (1/2, 1/2, 0)": [99, 99, 117, 117, 126, 126, 131, 131, 145, 145, 162, 162, 171, 171, 179, 179, 183, 183, 226, 226, 231, 231, 260, 260, 268, 268, 293, 293, 293, 293, 323, 323, 324, 324, 352, 352]}, "dispersion_cm-1": {"(ζ, 0, 0)": {"ζ = 0": [0, 0, 0, 100, 102, 102, 109, 109, 122, 122, 150, 152, 171, 193, 193, 193, 210, 210, 221, 227, 243, 250, 253, 253, 260, 273, 282, 293, 296, 306, 322, 323, 328, 344, 353, 356], "ζ = 1/2*": [78, 79, 98, 100, 108, 110, 121, 122, 131, 143, 153, 159, 166, 169, 181, 182, 206, 211, 226, 231, 236, 243, 246, 254, 257, 269, 291, 292, 295, 295, 319, 326, 329, 347, 347, 354], "ζ = 1": [77, 77, 78, 78, 102, 102, 116, 116, 118, 118, 131, 131, 170, 170, 195, 195, 216, 216, 221, 221, 232, 232, 254, 254, 270, 270, 300, 300, 309, 309, 318, 318, 329, 329, 361, 361]}, "(ζ, ζ, 0)": {"ζ = 0": [0, 0, 0, 100, 102, 102, 109, 109, 122, 122, 150, 152, 171, 193, 193, 193, 210, 210, 221, 227, 243, 250, 253, 253, 260, 273, 282, 293, 296, 306, 322, 323, 328, 344, 353, 356], "ζ = 1/4*": [59, 66, 103, 103, 116, 117, 121, 125, 130, 133, 145, 146, 169, 177, 188, 195, 200, 205, 222, 227, 237, 246, 251, 253, 267, 269, 285, 289, 296, 301, 322, 322, 329, 341, 349, 355], "ζ = 1/2": [99, 99, 117, 117, 126, 126, 131, 131, 145, 145, 162, 162, 171, 171, 179, 179, 183, 183, 226, 226, 231, 231, 260, 260, 268, 268, 293, 293, 293, 293, 323, 323, 324, 324, 352, 352]}, "(0, 0, ζ)": {"ζ = 0": [0, 0, 0, 100, 102, 102, 109, 109, 122, 122, 150, 152, 171, 193, 193, 193, 210, 210, 221, 221, 250, 253, 253, 253, 267, 273, 273, 282, 306, 315, 322, 322, 328, 328, 356, 359], "ζ = 1/2*": [42, 42, 78, 97, 97, 107, 107, 114, 118, 118, 132, 136, 174, 187, 194, 194, 213, 213, 221, 221, 238, 241, 253, 253, 272, 272, 284, 296, 305, 314, 320, 320, 329, 329, 359, 360], "ζ = 1": [77, 77, 78, 78, 102, 102, 116, 116, 118, 118, 131, 131, 170, 170, 195, 195, 216, 216, 221, 221, 232, 232, 254, 254, 270, 270, 300, 300, 309, 309, 318, 318, 329, 329, 361, 361]}}, "density_of_states": {"bin_width_cm-1": 20, "percent_of_modes": [0, 0, 1, 2, 4, 12, 9, 5, 6, 7, 4, 10, 7, 6, 9, 4, 8, 6, 0]}, "mean_frequency_cm-1": 213, "mean_frequency_by_element_cm-1": {"Ta": 143, "Co": 251, "Al": 317, "Sb": 176}, "debye_temperature_of_the_mean_frequency_K": 409, "widest_gap_cm-1": 0, "zero_point_energy_meV_per_atom": 39.6, "vibrational_free_energy_meV_per_atom": {"50 K": 39, "100 K": 37, "200 K": 23, "298 K": -1, "600 K": -117, "1000 K": -328}, "vibrational_entropy_J_per_K_mol_atoms": {"50 K": 1.8, "100 K": 7.5, "200 K": 19.2, "298 K": 27.8, "600 K": 44.3, "1000 K": 56.9}, "isochoric_heat_capacity_J_per_K_mol_atoms": {"50 K": 4.5, "100 K": 12.6, "200 K": 20.3, "298 K": 22.6, "600 K": 24.3, "1000 K": 24.7}, "isochoric_specific_heat_at_298_K_J_per_g_K": 0.216, "mean_on_site_force_constant_N_per_m": {"Ta": 247, "Co": 229, "Al": 164, "Sb": 244}, "rms_displacement_along_one_axis_at_298_K_Å": {"Ta": 0.055, "Co": 0.057, "Al": 0.066, "Sb": 0.056}, "rms_displacement_along_one_axis_at_0_K_Å": {"Ta": 0.027, "Co": 0.035, "Al": 0.046, "Sb": 0.03}, "rms_displacement_by_axis_at_298_K_Å": {"Ta": {"c": 0.055, "perpendicular to c": 0.055}, "Co": {"c": 0.057, "perpendicular to c": 0.056}, "Al": {"c": 0.064, "perpendicular to c": 0.067}, "Sb": {"c": 0.058, "perpendicular to c": 0.055}}}, "ground_state": {"method": "r²SCAN", "program": "dft", "energy_above_hull_meV_per_atom": 51, "magnetic_order": "none"}, "notes_on_the_results": {"notes": ["The zone's boundary is listed only where a wave doubles the cell. The softest mode there has 63% of its kinetic energy on Ta, 20% on Sb and 13% on Co, and moves the atoms mostly perpendicular to c.", "The spectrum has no gap wider than 6 cm⁻¹."]}, "run_times": {"this_property": ["r²SCAN single point, 13 runs (12 atoms, 128 k-points): 18 to 44 s each on 4 vCPUs (AMD EPYC), summing to 7.6 min.", "r²SCAN single point, 33 runs (24 atoms, 64 k-points): 20 to 31 s each on 16 vCPUs (AMD EPYC), summing to 14 min.", "r²SCAN DFPT permittivity and Born charges with their ground state (12 atoms, 147 k-points, further k-points of its own for the field's response): 18 s on 16 vCPUs (AMD EPYC).", "phonopy, phonon spectrum and thermal properties from given force constants (12 atoms): 3 s on 4 vCPUs (AMD EPYC).", "phonopy, phonon density of states from given force constants (12 atoms): 2 s on 4 vCPUs (AMD EPYC).", "phonopy, phonon dispersion from given force constants (12 atoms): 2 s on 4 vCPUs (AMD EPYC).", "Together these used 4.3 vCPU-hours."]}}